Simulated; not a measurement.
{"formula": "Mg5Pt4Cu", "space_group": "P4/mmm", "property": "Bader charges", "method": {"name": "r²SCAN, with Bader's analysis of the density", "program": "our DFT code", "known_error": "In our tests on over 100 crystals, our DFT code's and VASP's mean charges of an element differed by 0.01 e in the median, and by about 0.3 e at most, in perchlorates, where our DFT code's match a calculation with all the electrons."}, "notes": ["Sites are numbered by element in the order of the structure's list, and are given only where an element's atoms differ by 0.05 e or more.", "A Bader charge is not an oxidation state: in a salt it's usually smaller, and in an alloy it also counts how the atoms share the space.", "Our own script averages the atoms' charges, and gives any maximum of the density on a bond between two like atoms of a non-metal or metalloid to those atoms.", "Electrons between the atoms, as in an electride, count as an atom's unless the density has a maximum there.", "The values leave out spin–orbit coupling."], "structure": {"cell": {"a": 3.002, "c": 17.064}, "sites": [["Mg", "1a", 0, 0, 0], ["Mg", "2g", 0, 0, 0.2017], ["Mg", "2g", 0, 0, 0.4014], ["Pt", "2h", 0.5, 0.5, 0.1012], ["Pt", "2h", 0.5, 0.5, 0.3032], ["Cu", "1d", 0.5, 0.5, 0.5]], "relaxed_in": "r²SCAN", "starting_structure": "a calculated one from the Alexandria database"}, "values": {"mean_charges_e": {"Mg": 1.61, "Pt": -1.69, "Cu": -1.31}, "charges_of_unlike_sites_e": {"Pt1": -1.64, "Pt2": -1.74}, "mean_basin_volumes_Å3": {"Mg": 5.2, "Pt": 26.2, "Cu": 22.8}}, "ground_state": {"method": "r²SCAN", "program": "our DFT code", "energy_above_hull_meV_per_atom": 36, "magnetic_order": "none"}, "run_times": {"this_property": ["Our DFT code, r²SCAN single point with Bader charges (10 atoms, 512 k-points): 24 s on 4 vCPUs (AMD EPYC)."]}}